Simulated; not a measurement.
{"formula": "KPb2Cl5", "space_group": "P2_1/c", "property": "a calculation that gave no result", "of": "the gap's shift by zero-point motion and by warming, and its slope", "method": {"name": "the gap with temperature, starting from the crystal as relaxed in r²SCAN+rVV10", "program": "Our DFT code for the ground state", "settings": {"functional": "PBEsol"}, "in_general": "Second-order perturbation theory (Allen, Heine and Cardona, non-adiabatic) shifts the ground state's band edges by PBEsol's or r²SCAN's harmonic phonons, corrected for long polar waves. Thermal expansion comes from a learned potential, which relaxes the crystal itself, and its effect from the ground state's method. Anharmonicity, spin–orbit coupling and excitons are omitted. PBE's zero-point shifts mostly lie within 25% of measured ones (Miglio and others, 2020), and slopes are usually too gentle. A run that names no functional takes r²SCAN where the tool allows that for the crystal, and otherwise PBEsol. In our tests on 15 crystals, r²SCAN's zero-point shifts were 40% over measured ones at the median. PBEsol's shifts are ABINIT's or Quantum ESPRESSO 7.5's, with our own pseudopotentials. r²SCAN's are VASP's, from displaced supercells. Our scripts join the sums and work out α, the expansion, supercells' force constants and, outside ABINIT, the longest waves."}, "notes": ["Its times may leave out other runs that it had begun."], "structure": {"cell": {"a": 8.81, "b": 7.871, "c": 12.409, "beta": 89.98}, "sites": [["K", "4e", 0.0088, 0.0513, 0.3302], ["Pb", "4e", 0.2449, 0.5689, 0.4931], ["Pb", "4e", 0.5065, 0.0124, 0.3248], ["Cl", "4e", 0.0422, 0.1786, 0.0843], ["Cl", "4e", 0.2638, 0.6891, 0.7222], ["Cl", "4e", 0.2702, 0.156, 0.8113], ["Cl", "4e", 0.2747, 0.5386, 0.9988], ["Cl", "4e", 0.4571, 0.1671, 0.0978]], "relaxed_in": "r²SCAN+rVV10", "starting_structure": "a measured one from the Crystallography Open Database"}, "notes_on_the_results": {"notes": ["On the meshes that this cell's shape and symmetry call for, the gap with temperature could outlast the 20 hours that a run is given here."]}}